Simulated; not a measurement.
{"formula": "AgBr", "space_group": "Fm-3m", "property": "the elastic constants, and the bulk, shear and Young's moduli", "method": {"name": "small strains, starting from the crystal as relaxed in optB86b-vdW", "program": "VASP 6.6.1", "run_in": "optB86b-vdW", "as_run": ["VASP strained the relaxed crystal, in optB86b-vdW."], "in_general": "The cell is strained slightly along each independent direction, its atoms are relaxed, and the elastic constants are read from the stresses, in the ground state's own method and magnetic order. The moduli are Hill's means for a dense polycrystal at 0 K. They say how a perfect crystal gives at first, and nothing of when it yields or breaks. Our DFT code, VASP or ABINIT gives the forces and stresses, and our own scripts fit the constants to them. Outside our DFT code they also relax the atoms, and they correct VASP's stress for its cutoff."}, "notes": ["VASP strained the relaxed crystal, in optB86b-vdW."], "values": {"bulk_modulus_in_GPa": 47, "shear_modulus_in_GPa": 10, "Young's_modulus_in_GPa": 28}, "structure": {"cell": {"a": 5.75}, "sites": [["Ag", "4a", 0, 0, 0], ["Br", "4b", 0.5, 0.5, 0.5]], "relaxed_in": "optB86b-vdW", "starting_structure": "a measured one from the Crystallography Open Database"}, "notes_on_the_results": {"notes": ["Elastic constants in GPa (atoms relaxed under strains of about 1%): C₁₁ = 72.6, C₁₂ = 34.5, C₄₄ = 6.3.", "A polycrystal, by Hill's mean: bulk modulus 47.2 GPa, shear modulus 10.0 GPa, Young's modulus 28.1 GPa, Poisson's ratio 0.40."]}, "run_times": {"this_calculation": ["The learned potential PET-OMat, finite-difference Hessian to precondition DFT's relaxation, 2 runs (2 atoms): 1 s each on 4 vCPUs (AMD EPYC).", "VASP, optB86b-vdW relaxation in a fixed cell for the elastic constants, 2 runs (2 atoms, 10×10×10 k-mesh, 1 step): 38 to 43 s each on 16 vCPUs (AMD EPYC).", "Together these used 22 vCPU-minutes."]}}